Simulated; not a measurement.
{"formula": "Ca3Cu2In7", "space_group": "R-3m", "property": "optical response and colour of a metal", "method": {"name": "r²SCAN", "program": "dft", "known_error": "In our tests on 21 metals, its reflectance near 633 nm missed the measured one by 4 percentage points in the median, but by 19 to 28 in copper, TiN and AuAl₂, and in an earlier test by 38 in VN."}, "notes": ["The spectrum is that of independent particles, without local fields or spin–orbit coupling. The free electrons' damping isn't calculated, but taken as 0.1 eV. The transitions between bands are smeared by 0.1 eV, and their lifetimes, which would smooth peaks and dips, are left out.", "A reflectance is a flat surface's at normal incidence, and the colour is that of its mirror reflection in daylight. They and ε are means over polarisations. The film is free-standing and has that mean ε, and the sunlight is AM1.5G. The sphere is far smaller than the wavelength, and a value for a range is a mean over photon energy.", "The lowest plasmon is taken as the first energy at which ε₁ rises through zero with an ε₂ under 2, or under 5 if that zero is sharp. The strongest peak of energy loss can lie far higher. Over 8 eV ε₁ often grazes zero, so the plasmon can be many eV wide, and another zero could have counted. Its energy hasn't been tested against measurement."], "structure": {"cell": {"a": 6.051, "c": 27.261}, "sites": [["Ca", "3a", 0, 0, 0], ["Ca", "6c", 0, 0, 0.1426], ["Cu", "6c", 0, 0, 0.3357], ["In", "3b", 0, 0, 0.5], ["In", "18h", 0.1632, 0.8368, 0.2577]], "relaxed_in": "r²SCAN", "starting_structure": "a calculated one from the Alexandria database"}, "values": {"unscreened_plasma_energy_of_free_electrons_eV": 5.26, "least_unscreened_plasma_energy_over_polarisations_eV": 4.11, "polarisation_of_plasmon_and_onset": "across c", "lowest_plasmon_eV": 11.36, "interband_onset_eV": null, "reflectance_percent": {"450 nm": 62, "550 nm": 63, "633 nm": 66, "650 nm": 66}, "permittivity_at_633_nm": {"ε1": -11, "ε2": 20}, "interband_ε2": {"0.5 eV": 83, "0.75 eV": 50, "1 eV": 43, "1.25 eV": 31, "1.5 eV": 24, "2 eV": 19, "3 eV": 12, "5 eV": 4.1}, "plasmonic_quality_−ε1/ε2_at_633_nm": 0.58, "colour_CIELAB": {"L*": 84, "a*": 1, "b*": 2, "C*": 2}, "sunlight_absorbed_by_an_opaque_piece_percent": 30, "daylight_through_a_10_nm_film_percent": 23, "width_of_hyperbolic_range_eV": 0.0, "absorption_of_a_small_sphere_in_water_um2_per_um3": {"400 to 700 nm": 16, "700 to 1350 nm": 4.1}, "mean_interband_ε2_from_800_to_2500_nm": 43}, "ground_state": {"method": "r²SCAN", "program": "dft", "energy_above_hull_meV_per_atom": 116, "magnetic_order": "none"}, "notes_on_the_results": {"notes": ["The free electrons' plasma energy is 5.26 eV (5.7 across c and 4.1 along c). The plasmon is given for light polarised across c, where the crystal conducts best. With the transitions between bands, the lowest plasmon lies at 11.36 eV, where that polarisation's ε₁ rises through zero and ε₂, with the free electrons' part, is 0.27.", "For light polarised across c, the ε₂ of the transitions between bands is already over 1 at 0.3 eV, the lowest energy that is looked at, so no onset is given. A clear window, in which it stays under 1 just above the plasmon, is looked for only where the plasmon lies under 5 eV.", "At 633 nm, depending on the polarisation, it reflects 64% across c and 71% along c, a contrast of 6 points by the unrounded values.", "The absorption of a small sphere of it in water has no strong, clear peak between 0.5 and 5 eV, but rises to 127 μm² per μm³ by 5 eV. The sphere's plasmon needs ε₁ near −3.5 and a small ε₂."]}, "run_times": {"this_property": ["r²SCAN single point with independent-particle optics (12 atoms, 196 k-points, 178 bands, k·p interpolation between the k-points): 2.2 min on 4 vCPUs (Intel Xeon)."]}}